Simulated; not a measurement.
{"subject": "Diffusion of one Y adatom on bare wurtzite ZnO(10-10)", "series": ["Adatoms on bare wurtzite ZnO(10-10), in which the adatom changes", "Y adatoms on bare faces of compounds and semiconductors, in which the substrate changes"], "substrate": "The cell has Zn₆₄O₆₄ and one adatom, in 12.90 × 10.39 Å at 90°, and is 24.8 Å high. The slab was cut from the bulk crystal, with 4 bilayers, of which the lowest 2 are held. Its back is bare. Its lattice constants are r²SCAN+rVV10's. The clean slab was relaxed in each semilocal method, also from one random shake, which found nothing lower by over 0.02 eV.", "method": {"r²SCAN+rVV10": "Plane-wave PAW in the DFT code, with a cutoff of 570 eV (the middle of a smooth one), 2 × 2 k-points shifted off Γ, Gaussian smearing of 0.01 eV extrapolated to zero, and a dipole correction. Spin is collinear, with a free moment. Each site and saddle is converged to 0.03 eV/Å on DFT's own forces, and each saddle's DFT curvature along its path is negative or nearly zero, unless a doubt says otherwise. Forces had an SCF tolerance of 1e-6 eV an atom, which is looser than the default. Each energy had the default, and the program's search for lower electronic states.", "rev-vdW-DF2": "Converged in the same way in the same cell, with a cutoff of 510 eV. Its points began at r²SCAN+rVV10's, and it had no search of its own for other sites or paths.", "PBEsol": "Converged in the same way in the same cell, with a cutoff of 510 eV. Its points began at r²SCAN+rVV10's, and it had no search of its own for other sites or paths.", "HSE06+D3(BJ)": "Single points on r²SCAN+rVV10's structures, at 510 eV, with the search for lower electronic states. D3 has its published weights, under which its coefficients can jump along a path, so the barriers are HSE06's without it. Only each route's highest saddle was repeated.", "search": "The learned potential PET-MAD-S v1.6.0, corrected to this case's 29 r²SCAN+rVV10 points, proposed the structures. From 18 unlike places it found 3 sites and traced 12 paths between sites. Exchange with the surface's atoms isn't covered. Every energy here is DFT's, but which sites a saddle joins, and the stability of each point in other directions, rest on that corrected potential. One more round let routes stop at minima beneath the surface that lie above the lowest site, and gave no clearly lower route on the corrected potential.", "left_out": "The energies have no zero-point or thermal part, and no spin–orbit coupling. The cell is neutral, and the surface has no defects but those named."}, "known_errors": ["Against 87 measured barriers on flat faces, mostly of metals, r²SCAN+rVV10's median error is 26% (0.08 eV), more often too high than too low, which misses our mark of 20%. Between cases that share an adatom or a substrate and differ by over 0.1 eV, it has the right order in 169 of 186 pairs, with a mean error of 47% of the mean difference. The measurements have errors too, and those of different laboratories sometimes differ severalfold. Only 9 of them aren't on metals (Ge(001), Si(001), TiO2(110), graphene), and there the median error is 31% (0.09 eV), or 26% in PBEsol.", "Against 26 measured adsorption energies of metal atoms, nearly all on metals, r²SCAN+rVV10's median error is 26% (0.53 eV; always guessing the measured median gives 15%), and it binds too strongly in 21. That misses our mark of 10%.", "A harder search from other starts, begun on another potential, was made for 19 random cases of this sort (4 slower ones, on the less symmetric faces above all, had not ended, and may do worse). It changed 1 of 18 barriers by over 0.03 eV (+0.12 eV), and 3 more had a value in only one of the searches. Rearranged structures are only met by chance, and it met one over 0.1 eV below the usual search's lowest in 4 of those cases. In one its lowest site was 0.1 eV (3%) lower.", "Thicker or wider slabs of this sort weren't tried with an adatom."], "meanings": "An adsorption energy is from the clean slab and the free atom, and is negative where the atom binds. A barrier for hopping is the highest saddle on the lowest route that was found from the adatom's lowest site to a copy of it, less that site's energy. A structure counts as rearranged, and not as a site, if an atom of the slab has left its place, or if the adatom lies over 2 Å below where it would touch the slab from above (by covalent radii).", "doubts": ["Some of these results are doubtful; see the notes after them."], "energies_eV": {"barrier for hopping, in the easiest direction": {"r²SCAN+rVV10": 1.153, "rev-vdW-DF2": 1.202, "PBEsol": 1.219, "HSE06": 1.055}, "adsorption energy": {"r²SCAN+rVV10": -5.021, "rev-vdW-DF2": -5.317, "PBEsol": -5.37, "HSE06+D3(BJ)": -4.731}, "adsorption energy in the rearranged structure": {"r²SCAN+rVV10": -7.493}}, "not_found": ["r²SCAN+rVV10 has no barrier for hopping in any other direction, as its search found no stable site or no path for that."], "agreement_between_methods": ["The barrier for hopping spans 0.164 eV among these 4 methods, or 14% of their mean size.", "The adsorption energy spans 0.639 eV among these 4 methods, or 13% of their mean size.", "They agree on the sign of each energy that more than one of them gives."], "rates_per_second": {"about": "At 25, 100, 250 and 400 °C, for crossing one copy of that saddle from the site that its barrier counts from, by transition-state theory with no tunnelling or recrossing. Every method takes r²SCAN+rVV10's prefactors, which treat the adatom alone, on a held slab, as a quantum harmonic oscillator. The prefactors haven't been checked against measurements, and an error of 0.1 eV in a barrier changes a rate 49-fold at 25 °C and 5.6-fold at 400 °C.", "hopping, in the easiest direction": {"prefactor": "5.5e12, 5.4e12, 5.4e12, 5.3e12 (from vibrations of 3.4, 5.6 and 8.0 THz at the site, and 3.5 and 8.1 THz across the saddle)", "r²SCAN+rVV10": "1.8e-7, 1.4e-3, 4.2e1, 1.2e4", "rev-vdW-DF2": "2.6e-8, 3.2e-4, 1.4e1, 5.4e3", "PBEsol": "1.4e-8, 1.9e-4, 9.7e0, 4.0e3", "HSE06": "8.0e-6, 3.1e-2, 3.7e2, 6.7e4", "fastest_over_slowest": "5.9e2, 1.6e2, 38, 17"}}, "routes_in_r²SCAN+rVV10": {"barrier for hopping, in the easiest direction": "The route runs along [1-210]. On the corrected potential the route has 4 moves, of 2.6, 0.2, 0.5 and 0.2 Å, and advances by (-3.2, 0.0) Å. A move of under 0.3 Å is the surface's own rearrangement, such as a dimer's flip."}, "sites_and_saddles_in_r²SCAN+rVV10": {"lowest site": {"nearest_neighbours_A": "1 O at 1.97, 1 O at 2.15, 1 Zn at 2.86", "height_over_the_clean_slab's_outermost_atom_A": 1.51, "most_displaced_atom_of_the_slab": "Zn, by 1.19 Å, with its neighbours 1 O at 2.03, 1 O at 2.08, 1 O at 2.26, 1 Zn at 2.79, 1 Zn at 2.86, 1 Y at 2.90 Å", "adatom's_Bader_charge_e": 1.72, "adatom's_Hirshfeld_moment_muB": 0.0, "highest_filled_and_lowest_empty_level_at_the_sampled_k_points_from_the_vacuum_eV": {"HSE06+D3(BJ)": [-2.74, -2.64]}, "atoms_around_the_adatom_A": "Y 0.00 0.00 0.00; O 1.21 0.83 -1.32; O -1.69 0.26 -1.31; Zn -0.27 1.15 -2.60; Zn 1.23 -2.37 -1.11; Zn -1.93 -1.58 -1.94; O -0.28 -2.22 -2.54; Zn 2.90 1.02 -2.30; O -0.32 3.09 -2.46"}, "saddle of the hop in the easiest direction": {"energy_over_the_lowest_site_eV": 1.153, "nearest_neighbours_A": "1 O at 1.92", "height_over_the_clean_slab's_outermost_atom_A": 1.79, "most_displaced_atom_of_the_slab": "Zn, by 1.25 Å, with its neighbours 2 O at 2.05, 1 O at 2.13, 2 Zn at 2.77, 1 Y at 2.83 Å", "adatom's_Bader_charge_e": 1.48, "adatom's_Hirshfeld_moment_muB": 0.35, "cell's_moment_muB": 1.0, "highest_filled_and_lowest_empty_level_at_the_sampled_k_points_from_the_vacuum_eV": {"HSE06+D3(BJ)": [-3.1, -2.95]}, "adatom's_rough_share_of_the_motion_along_the_path": 0.89, "atoms_around_the_adatom_A": "Y 0.00 0.00 0.00; O 0.00 0.88 -1.70; Zn 0.00 -2.43 -1.46; Zn -1.67 1.14 -2.72; Zn 1.67 1.14 -2.72; O -3.13 0.45 -1.68; O 3.13 0.45 -1.68; O 1.58 -2.19 -2.74; O -1.58 -2.19 -2.74; Zn 3.16 -1.37 -2.11; Zn -3.16 -1.37 -2.11"}, "rearranged structure": {"energy_over_the_lowest_site_eV": -2.472, "nearest_neighbours_A": "1 O at 2.08, 1 O at 2.11, 1 O at 2.15", "height_over_the_clean_slab's_outermost_atom_A": 0.28, "most_displaced_atom_of_the_slab": "Zn, by 3.97 Å, with its neighbours 1 O at 1.98, 1 Zn at 2.51, 1 Zn at 2.86, 1 O at 3.03, 1 Zn at 3.13, 1 O at 3.26, 1 O at 3.38, 1 Y at 3.41 Å", "adatom's_Bader_charge_e": 2.15, "adatom's_Hirshfeld_moment_muB": 0.02, "cell's_moment_muB": 0.96, "atoms_around_the_adatom_A": "Y 0.00 0.00 0.00; O 0.07 2.06 -0.27; O -1.62 -0.27 -1.32; O 1.76 -0.28 -1.20; O 0.04 -2.53 -0.28; Zn -1.63 -2.25 -1.32; Zn 1.83 -2.26 -1.21; Zn -3.18 0.51 -0.28; Zn -2.83 -1.51 1.17; Zn -1.47 2.91 -1.09; Zn 3.38 0.60 -0.67; Zn 1.60 2.93 -1.07; Zn -1.54 0.42 -3.18; Zn 1.68 0.37 -3.13; O -3.11 2.37 -0.27; O 0.08 -0.31 -4.01; O 3.26 2.40 -0.26; O -1.52 2.37 -3.03; O 1.69 2.32 -3.00"}}, "clean_surface": {"band_edges_on_a_Γ_centred_2x2_mesh_from_the_vacuum_eV": {"r²SCAN+rVV10": [-5.91, -4.65], "HSE06+D3(BJ)": [-6.7, -4.17]}, "the_same_at_the_k_points_of_the_adatom's_runs,_which_can_miss_the_edges": {"r²SCAN+rVV10": [-6.07, -4.2], "HSE06+D3(BJ)": [-6.86, -3.74]}}, "free_atom": {"moment_muB": {"r²SCAN+rVV10": 1.0, "rev-vdW-DF2": 1.0, "PBEsol": 1.0, "HSE06+D3(BJ)": 1.0}}, "notes_on_the_results": {"doubts": ["The search met a structure in which the atom has gone beneath the surface, or displaced or reacted with its atoms, and which is 2.47 eV lower in r²SCAN+rVV10. So any barriers are those of a metastable adatom, and the barrier to that structure, which wasn't calculated, may be lower.", "In r²SCAN+rVV10 the lowest site and rearranged structure have partly filled or nearly touching levels, so the energy and moment there may depend on the cell and the k-mesh, and no polaron was sought.", "For the lowest site and saddle of the hop in the easiest direction, the program warned in HSE06+D3(BJ) that the gap may close between the k-points."]}, "run_times": ["r²SCAN+rVV10 relaxation of a clean slab (128 atoms): 177 s on 16 vCPUs (AMD EPYC).", "search for sites and paths on the learned potential PET-MAD-S v1.6.0 (129 atoms): 321 s on 16 vCPUs (Intel Xeon).", "r²SCAN+rVV10 single points that steer the search in the DFT code, 8 runs (129 atoms): 17 to 26 s each on one H100.", "search for sites and paths on the learned potential PET-MAD-S v1.6.0, corrected to the DFT points so far, 4 runs (129 atoms): 366 to 756 s each on 16 vCPUs (Intel Xeon).", "r²SCAN+rVV10 points that settle a minimum, and its search for lower states, in the DFT code, 3 runs (129 atoms): 74 to 92 s each on one H100.", "r²SCAN+rVV10 points that settle a saddle, and its search for lower states, in the DFT code, 2 runs (129 atoms): 64 to 75 s each on one H100.", "r²SCAN+rVV10 single point of a clean slab, with the search for lower states, in the DFT code (128 atoms): 124 s on 16 vCPUs (AMD EPYC).", "r²SCAN+rVV10 states of a free atom in the DFT code (1 atoms): 90 s on 8 vCPUs (AMD EPYC).", "r²SCAN+rVV10 single point of a clean slab, for its band edges, in the DFT code (128 atoms): 7 s on one H200.", "r²SCAN+rVV10 single points for the adatom's vibrations in the DFT code, 2 runs (129 atoms): 28 to 40 s each on one H100.", "rev-vdW-DF2 relaxation of a clean slab, 2 runs (128 atoms): 33 to 136 s each on 16 vCPUs (AMD EPYC).", "rev-vdW-DF2 single point of a clean slab, with the search for lower states, in the DFT code (128 atoms): 88 s on 16 vCPUs (AMD EPYC).", "rev-vdW-DF2 states of a free atom in the DFT code (1 atoms): 54 s on 8 vCPUs (AMD EPYC 9755).", "rev-vdW-DF2 points that settle a saddle, and its search for lower states, in the DFT code (129 atoms): 40 s on one H100.", "rev-vdW-DF2 points that settle a minimum, and its search for lower states, in the DFT code, 2 runs (129 atoms): 40 to 55 s each on one H100.", "PBEsol relaxation of a clean slab, 2 runs (128 atoms): 18 to 107 s each on 16 vCPUs (AMD EPYC).", "PBEsol single point of a clean slab, with the search for lower states, in the DFT code (128 atoms): 101 s on 16 vCPUs (AMD EPYC).", "PBEsol states of a free atom in the DFT code (1 atoms): 20 s on 8 vCPUs (AMD EPYC 9755).", "PBEsol points that settle a saddle, and its search for lower states, in the DFT code (129 atoms): 47 s on one H100.", "PBEsol points that settle a minimum, and its search for lower states, in the DFT code, 2 runs (129 atoms): 38 to 39 s each on one H100.", "HSE06+D3(BJ) single point of a clean slab, with the search for lower states, in the DFT code (128 atoms): 51 s on one H200.", "HSE06+D3(BJ) states of a free atom in the DFT code (1 atoms): 75 s on 8 vCPUs (Intel Xeon 6975P-C).", "HSE06+D3(BJ) single point of a clean slab, for its band edges, in the DFT code (128 atoms): 11 s on one H200.", "HSE06+D3(BJ) single points, with the search for lower states, in the DFT code (129 atoms): 110 s on one H100."]}